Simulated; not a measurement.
{"formula": "Sc4SnAsSe2", "space_group": "P2/m", "property": "orbital make-up of the electronic states", "method": {"name": "r²SCAN, with Löwdin's projections of the states", "program": "our DFT code", "known_error": "In our tests on 61 crystals, our DFT code and VASP agreed within 0.05 eV on a centre and 1 point on a share nine times in ten, but another choice of orbitals often changes a share by 10 to 60% of itself, and typically moves a centre by 0.1 eV, or by 0.3 for an early metal's d and 0.7 for a metal's p."}, "notes": ["Our DFT code projects the states on free atoms' orbitals, made orthogonal by Löwdin's method, and our own script averages over energy, so counts and shares are approximate.", "A shell's centre is the mean energy of the middle 80% of its filled states, over all its element's atoms, and its marks are the means around their 10% and 90% points. Its count includes its share of the bonds, so a formally empty shell has one too.", "Energies are from the Fermi level, and states are counted down to −17 eV. A shell may have gaps between its marks, so its centre is a mean and needn't be a level. Weight in a distant band can pull a mark far out, and the centre too.", "Densities of states are of both spins, and are converged to about 5%, except beside narrow peaks and in dips. Those at the Fermi level are averaged over about 0.1 eV, so beside a steep edge they take in its tail.", "The rest of the states lies in shells that aren't named, such as most elements' outer s, or in no orbital, as between the atoms. Most metals' empty p shells aren't projected on, so their neighbours' counts and shares take in part of that weight.", "The d shell of Sc is wide enough to take in part of the neighbours' states, so its weight in the filled states and at the Fermi level can be too high.", "These states are calculated without spin–orbit coupling, which would split Se 4p and Sn 5p."], "values": {"filled_shells": {"Sc 3d": {"electrons_per_atom": 1.8, "centre_eV": -2.86, "lower_mark_eV": -7.4, "upper_mark_eV": -0.5}, "Sn 5s": {"electrons_per_atom": 1.4, "centre_eV": -7.75, "lower_mark_eV": -8.3, "upper_mark_eV": -5.6}, "Sn 5p": {"electrons_per_atom": 3.3, "centre_eV": -2.08, "lower_mark_eV": -4.7, "upper_mark_eV": -1.0}, "As 4s": {"electrons_per_atom": 1.6, "centre_eV": -11.47, "lower_mark_eV": -11.7, "upper_mark_eV": -10.5}, "As 4p": {"electrons_per_atom": 4.1, "centre_eV": -3.3, "lower_mark_eV": -4.9, "upper_mark_eV": -2.1}, "Se 4p": {"electrons_per_atom": 4.8, "centre_eV": -4.79, "lower_mark_eV": -6.0, "upper_mark_eV": -3.4}}, "states_at_the_fermi_level_per_eV_per_atom": 0.3, "mean_states_per_eV_per_atom_in_ranges_from_the_fermi_level": {"−1.5 to 0 eV": 0.31, "−0.3 to 0 eV": 0.27, "0 to 0.3 eV": 0.41, "0 to 1.5 eV": 0.85}, "shares_at_the_fermi_level_percent": {"Sc 3d": 81, "Sn 5p": 6, "Se 4p": 4, "As 4p": 2, "the rest": 6}, "states_at_the_fermi_level_per_eV_per_atom_of_its_element": {"Sc 3d": 0.48, "Sn 5s": 0.002, "Sn 5p": 0.15, "As 4s": 0.003, "As 4p": 0.052, "Se 4p": 0.052}}, "structure": {"cell": {"a": 6.856, "b": 3.929, "c": 6.858, "beta": 109.3}, "sites": [["Sc", "2m", 0.2604, 0, 0.7583], ["Sc", "2n", 0.2592, 0.5, 0.2513], ["Sn", "1a", 0, 0, 0], ["As", "1e", 0.5, 0.5, 0], ["Se", "1f", 0, 0.5, 0.5], ["Se", "1g", 0.5, 0, 0.5]], "relaxed_in": "r²SCAN", "starting_structure": "a calculated one from the Alexandria database"}, "ground_state": {"method": "r²SCAN", "program": "our DFT code", "energy_above_hull_meV_per_atom": 52, "magnetic_order": "none"}, "notes_on_the_results": {"notes": ["Within 1.5 eV of the Fermi level the density of states, per eV and atom and averaged over about 0.1 eV, is highest (1.81) at the upper end of that range. Within 1.5 eV of the Fermi level it is lowest (0.14) at −0.45 eV."]}, "run_times": {"this_property": ["Our DFT code, r²SCAN single point with density of states (8 atoms, 324 k-points, 1,700-point k-mesh for the density of states): 30 s on 16 vCPUs (AMD EPYC)."]}}